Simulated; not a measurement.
{"what": "the Si 2p XPS line, atom by atom", "series": ["the Si 2p line in this stack, by the atom's bonds and depth, with typical atoms of the commonest and the most unlike bondings"], "stack": "amorphous La₂O₃ on amorphous SiO₂", "model": "The clean cell has 195 atoms and is 11.0 × 11.0 Å in the plane. It repeats 13 Å of amorphous La₂O₃ and 13 Å of amorphous SiO₂, with no vacuum. The periodic stack has 13 Å of amorphous La₂O₃ and 13 Å of amorphous SiO₂, with two abrupt interfaces and no hydrogen. Both glasses were melted and quenched together, with walls to keep their cations from mixing, on the learned potential NEP89, and then annealed on the learned potential PET-MAD, while a restraint kept the layers from polarising along the normal. This one was chosen from 8 that r²SCAN relaxed, by their energies, gaps, built-in fields and odd coordinations. r²SCAN aged it by keeping whichever of 280 local disturbances lowered it, and relaxed its atoms and its period at a fixed area. It is one model of many possible local structures.", "method": "XPS binding energies by ΔSCF in VASP 6.6.1, with plane waves to 420 eV and PAW potentials, in the screened hybrid HSE06, the meta-GGA r²SCAN and the GGA PBEsol, each self-consistent. A binding energy is the total energy with one core electron taken from one atom, less the ground state's, with the atoms held. The valence electrons relax about the hole. The hole is spherical and has no spin, and the other core electrons are frozen, so there are no multiplets, spin–orbit splittings, satellites or widths. The structures were relaxed beforehand in our DFT code's HSE06. The runs have the one k-point (¼, ¼, ¼). The electron leaves the cell, and the hole's periodic images are removed by this study's own solution of Komsa and Pasquarello's model, with the layers' calculated optical permittivities. That leaves a lone hole at its nearest interface, with the thick layer on each side going on for ever, and with any layer of under 8.5 Å between them as it is. No layer has free carriers. The PAW files are La, O and Si_GW. VASP's warning from BRMIX comes once, as a charged cell's run starts from neutral atoms' densities, and is harmless there. Where mixing didn't settle, a run went on by direct minimisation, and any error from FEXCP is that first try's.", "known_errors": "Against measurements, this study's HSE06 values (r²SCAN's at metals) were off on average by 0.32 eV (28.4%) in 55 shifts of atoms at interfaces or defects (with the right sign in 50 of the 51 of 0.3 eV or more), 0.33 eV (12.1%) in 16 shifts between layers (with the right sign in 16 of the 16 of 0.3 eV or more) and 0.42 eV (42% of a typical shift of 1 eV) in 38 lines counted from another element's or from a metal's Fermi level. Our marks are 25% with nine right signs in ten for each of the first two groups, and 0.5 eV for the third. By those, the first misses. Without GeO₂'s values, whose miss led us to change Ge's PAW file, the first group was 0.29 eV (26.6%) off, and the first misses. 49 more measured values have no calculated one. A measured peak's assignment to a bonding is itself often inferred, and some were measured on another shell, as Ga's and Ge's 3d. Of the shifts in the first two groups, Si's 36 were 0.20 eV (10.8%) off. As a test of the frozen core, HSE06's shifts between gas molecules were set against all-electron ΔSCF in PySCF: Si 2p was, on average over 5 shifts, 0.26 eV (12%) too large. In r²SCAN, a cell of twice the area moved six shifts in three clean stacks by up to 0.04 eV (4% of a shift of 1 eV), and a 4 × 4 mesh of k-points by up to 0.01. A shift between two layers includes this model's interface dipole. Its error can only be judged from the band offsets, which have the functional's own error too.", "notes": ["No hole was made on La, as in tests that pulled its empty 4f shell under the filled levels, and didn't converge."], "conventions": "A shift is positive where the binding energy is higher, and counts from a layer's mean line in the clean stack: Si 2p from that of the amorphous SiO₂. A mean line is that of the layer's regular inner atoms, with their mean initial state and the mean screening of up to three of them. A shift's initial-state part is that of the core's Kohn–Sham level in the ground state, and its final-state part is the rest, which comes from how the hole is screened. Each binding energy is calculated as a difference from the same line in a gas, and put on an absolute scale by the measured Si 2p at 107.3 eV in SiH₄ (as given in Ozaki, arXiv:1607.05544, 2016). A shift uses no measured value. The valence edge of amorphous La₂O₃ is its bulk's, at the layer's middle in the clean stack, in each functional's own bands, and a crystal's includes spin–orbit coupling. Its distance from this cell's last filled level is our DFT code's, with r²SCAN's for PBEsol. A measurement from the Fermi level is higher by that level's height over the edge. An IAO charge is an atom's charge in our DFT code's intrinsic atomic orbitals, in HSE06, without the hole. Atoms keep their numbers in the clean stack. A depth counts from the plane that divides two layers, which an interface's own atoms can lie on either side of. Interface 1 is amorphous La₂O₃ under amorphous SiO₂. Interface 2 is amorphous La₂O₃ over amorphous SiO₂.", "mean_lines": [{"line": "Si 2p", "layer": "amorphous SiO₂", "inner_atoms": 17, "of_which_a_hole_counts_in_the_mean": 3, "shift_eV": "the zero", "Si 2p binding energy from the valence edge of amorphous La₂O₃, eV": {"HSE06": 101.71, "r²SCAN": 102.28, "PBEsol": 102.22}, "standard_deviation_of_their_initial_state_shifts_in_PBEsol_eV": 0.11, "slope_of_the_layer's_initial_state_shifts_along_z_in_PBEsol_eV_per_nm": -0.12, "part of the line that is screening by the other layers, in the continuum model, eV": -0.1}], "atoms_with_a_hole": [{"atom": "Si94", "place": "0.5 Å into the amorphous La₂O₃ from interface 1", "bonds_angstrom": {"O166": 1.61, "O151": 1.611, "O54": 1.632, "O180": 1.656}, "iao_charge": 1.69, "Si 2p shift, eV": {"HSE06": -1.71, "r²SCAN": -1.72, "PBEsol": -1.63}, "parts_of_PBEsol's_shift_eV": {"initial_state": -1.12, "final_state": -0.51}}, {"atom": "Si106", "place": "0.9 Å into the amorphous SiO₂ from interface 1", "bonds_angstrom": {"O181": 1.614, "O187": 1.621, "O78": 1.631, "O172": 1.663}, "iao_charge": 1.73, "Si 2p shift, eV": {"HSE06": -1.09, "r²SCAN": -1.1, "PBEsol": -1.06}, "parts_of_PBEsol's_shift_eV": {"initial_state": -0.69, "final_state": -0.37}}, {"atom": "Si103", "place": "5.8 Å into the amorphous SiO₂ from interface 1", "bonds_angstrom": {"O135": 1.621, "O77": 1.623, "O179": 1.625, "O127": 1.628}, "iao_charge": 1.83, "Si 2p shift, eV": {"HSE06": -0.13, "r²SCAN": -0.13, "PBEsol": -0.12}, "parts_of_PBEsol's_shift_eV": {"initial_state": -0.12, "final_state": 0.0}}, {"atom": "Si93", "place": "6.3 Å into the amorphous SiO₂ from interface 2", "bonds_angstrom": {"O72": 1.604, "O130": 1.613, "O144": 1.615, "O171": 1.621}, "iao_charge": 1.85, "Si 2p shift, eV": {"HSE06": 0.03, "r²SCAN": 0.03, "PBEsol": 0.02}, "parts_of_PBEsol's_shift_eV": {"initial_state": 0.0, "final_state": 0.02}}, {"atom": "Si100", "place": "4.9 Å into the amorphous SiO₂ from interface 2", "bonds_angstrom": {"O129": 1.605, "O156": 1.62, "O144": 1.626, "O127": 1.627}, "iao_charge": 1.85, "Si 2p shift, eV": {"HSE06": 0.08, "r²SCAN": 0.08, "PBEsol": 0.06}, "parts_of_PBEsol's_shift_eV": {"initial_state": 0.09, "final_state": -0.03}}, {"atom": "Si104", "place": "2.1 Å into the amorphous SiO₂ from interface 2", "bonds_angstrom": {"O68": 1.594, "O138": 1.594, "O191": 1.61, "O59": 1.626}, "iao_charge": 1.82, "Si 2p shift, eV": {"HSE06": -0.41, "r²SCAN": -0.4, "PBEsol": -0.41}, "parts_of_PBEsol's_shift_eV": {"initial_state": -0.27, "final_state": -0.14}}, {"atom": "Si108", "place": "0.1 Å into the amorphous La₂O₃ from interface 2", "bonds_angstrom": {"O188": 1.582, "O176": 1.616, "O51": 1.657, "O174": 1.682}, "iao_charge": 1.67, "Si 2p shift, eV": {"HSE06": -2.31, "r²SCAN": -2.3, "PBEsol": -2.19}, "parts_of_PBEsol's_shift_eV": {"initial_state": -1.67, "final_state": -0.52}}], "agreement_of_the_functionals_on_those_shifts": {"margin": 0.1, "all methods": {"on_each_atom's_sign": {"agree": 5, "disagree": 0, "too_close_to_tell": 2}, "on_each_pair's_order": {"agree": 20, "disagree": 0, "too_close_to_tell": 1}}, "r²SCAN against HSE06": {"on_each_atom's_sign": {"agree": 5, "disagree": 0, "too_close_to_tell": 2}, "on_each_pair's_order": {"agree": 20, "disagree": 0, "too_close_to_tell": 1}, "mean_difference": 0.0, "mean_absolute_difference_as_percent_of_the_mean_size": 0.7, "mean_absolute_difference_in_changes_between_atoms_as_percent_of_their_mean_size": 0.9}, "PBEsol against HSE06": {"on_each_atom's_sign": {"agree": 5, "disagree": 0, "too_close_to_tell": 2}, "on_each_pair's_order": {"agree": 20, "disagree": 0, "too_close_to_tell": 1}, "mean_difference": 0.03, "mean_absolute_difference_as_percent_of_the_mean_size": 4.7, "mean_absolute_difference_in_changes_between_atoms_as_percent_of_their_mean_size": 5.4}}, "PBEsol's initial-state shifts of all the Si atoms, with no hole": [{"layer": "amorphous SiO₂", "bonded_to": "four O", "atoms": 35, "mean_eV": -0.34, "range_eV": [-1.67, 0.29]}], "median minutes for one hole on 32 CPUs, with each functional starting from the last one's orbitals": {"PBEsol": 7.1, "r²SCAN": 9.2, "HSE06": 26.7}, "run_times": ["single points of the ground state in VASP, in PBEsol, then r²SCAN, then HSE06 (195 atoms): 3,444 s on 32 vCPUs (AMD EPYC).", "single points with a core hole in VASP, in PBEsol, then r²SCAN, then HSE06, 7 runs (195 atoms): 1,875 to 3,097 s each on 32 vCPUs (AMD EPYC, Intel Xeon)."]}